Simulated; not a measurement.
{"formula": "CaCo2Si2", "space_group": "I4/mmm", "property": "plasma frequency and Fermi velocity", "method": {"name": "r²SCAN", "program": "The DFT code and BoltzTraP2 26.3.1", "known_error": "In our tests on 28 metals, its plasma frequencies missed the measured ones by 13% in the median and were mostly too high, most of all in the magnets Fe and FeSn, at 1.7 and 2.6 times the measured."}, "notes": ["BoltzTraP2 interpolated the bands from 264 irreducible k-points. The sums over the Fermi surface are at 300 K, without spin–orbit coupling. The plasma frequency is Drude's, unscreened. All electrons are taken to have one mean free path λ, which isn't calculated. Correlations that make electrons heavier are left out."], "values": {"plasma_frequency_eV": 4.15, "rms_fermi_velocity_1e5_m_per_s": 5.55, "resistivity_times_mean_free_path_1e-16_ohm_m2": 16.2, "lowest_plasma_frequency_eV": 3.72, "highest_plasma_frequency_eV": 4.91, "resistivity_times_mean_free_path_along_best_axis_1e-16_ohm_m2": 12.8, "resistivity_times_mean_free_path_along_worst_axis_1e-16_ohm_m2": 18.8}, "structure": {"cell": {"a": 3.865, "c": 9.891}, "sites": [["Ca", "2a", 0, 0, 0], ["Co", "4d", 0, 0.5, 0.25], ["Si", "4e", 0, 0, 0.3663]], "relaxed_in": "r²SCAN", "starting_structure": "a calculated one from the Materials Project"}, "ground_state": {"method": "r²SCAN", "program": "dft", "energy_above_hull_meV_per_atom": 0, "magnetic_order": "none"}, "notes_on_the_results": {"notes": ["The plasma frequency is 3.72 eV in the ab plane and 4.91 along c, with a root mean square of 4.15.", "The resistivity times λ is 18.8 × 10⁻¹⁶ Ω m² in the ab plane and 12.8 along c, with a harmonic mean of 16.2."]}, "run_times": {"this_property": ["r²SCAN single point with band energies, 3 runs (5 atoms, 576 k-points): from 11 s (bands at 100 k-points) to 15 s (bands at 264 k-points) on 4 vCPUs, summing to 37 s.", "BoltzTraP2, band interpolation and Boltzmann transport, 2 runs (5 atoms, 5 bands): 5 s (100 irreducible k-points) and 6 s (264 irreducible k-points) on 4 vCPUs (Intel Xeon).", "Together these used 3.2 vCPU-minutes."]}}